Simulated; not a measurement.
{"formula": "BaSrCd2F8", "space_group": "I-4", "property": "relaxed structure and formation energy", "method": {"name": "r²SCAN", "program": "dft", "known_error": "On oxides and halides in our tests, it missed measured formation enthalpies by 0.07 eV per atom and volumes by 1% on average. Its competing phases and elements may have used any of our builds. Put on one zero, their energies agreed within 0.13 meV per atom in nine of ten, but about one magnetic run in fifty ended in another state."}, "notes": ["A learned potential took the relaxation's first steps, and DFT finished it. No distortion of lower symmetry was looked for, except any that an order of spins or orbitals brings, so the crystal may be unstable against one.", "The hull is built from a list of measured and predicted phases of these elements, in the same method. Most of those were relaxed by a learned potential and then loosely by DFT, which in a few left the potential's cell as it was.", "A label such as Cd1 counts that element's sites, in the structure's order.", "The formation energy is relative to bcc Ba, fcc Sr (ferromagnetic in r²SCAN, unlike the real metal; the moments lower that metal by about 8 meV per Sr atom), hcp Cd and F₂ molecules.", "Our list of phases has no other structure of this formula, so none was compared.", "The gap of a halide in r²SCAN is typically 25 to 35% too narrow, by our tests."], "values": {"formation_energy_eV_per_atom": -3.305, "energy_above_hull_meV_per_atom": 49, "cohesive_energy_eV_per_atom": 4.39, "band_gap_eV": 5.14, "gap_is_direct": true, "least_direct_gap_eV": 5.14, "density_g_per_cm3": 5.28, "volume_Å3_per_atom": 15.78, "magnetic_order": "none", "dimensions_of_bonding": 3, "is_polar": false, "nearest_neighbours_Å": {"Cd–F": 2.22, "Sr–F": 2.5, "Ba–F": 2.6}, "neighbours": {"Ba": "8 F (4 at 2.60 and 4 at 2.63 Å) [BaF₈ cube]", "Sr": "8 F (4 at 2.50 and 4 at 2.51 Å) [distorted SrF₈ cube]", "Cd1": "8 F (4 at 2.22 and 4 at 2.63 Å) [CdF₈ cube]", "Cd2": "8 F (4 at 2.22 and 4 at 2.67 Å) [distorted CdF₈ cube]", "F1": "2 Cd at 2.22 and 2.67 Å, 1 Sr at 2.50 Å and 1 Ba at 2.60 Å", "F2": "2 Cd at 2.22 and 2.63 Å, 1 Sr at 2.51 Å and 1 Ba at 2.63 Å"}, "lowest_mixture_of_other_formulas": [{"formula": "CdF2", "space_group": "Fm-3m", "share_of_atoms": 0.5, "formation_energy_eV_per_atom": -2.495, "structure_is_from": "the Materials Project"}, {"formula": "BaF2", "space_group": "Fm-3m", "share_of_atoms": 0.25, "formation_energy_eV_per_atom": -4.183, "structure_is_from": "the Materials Project"}, {"formula": "SrF2", "space_group": "Fm-3m", "share_of_atoms": 0.25, "formation_energy_eV_per_atom": -4.24, "structure_is_from": "the Materials Project"}], "energy_above_that_mixture_meV_per_atom": 49}, "structure": {"cell": {"a": 5.741, "c": 11.493}, "sites": [["Ba", "2a", 0, 0, 0], ["Sr", "2c", 0, 0.5, 0.25], ["Cd", "2b", 0, 0, 0.5], ["Cd", "2d", 0, 0.5, 0.75], ["F", "8g", 0.2095, 0.2357, 0.3877], ["F", "8g", 0.229, 0.7295, 0.855]], "relaxed_in": "r²SCAN", "before_relaxation": {"source": "a calculated one from the Alexandria database", "space_group": "I-4", "cell": {"a": 5.844, "c": 11.916}, "sites": [["Ba", "2a", 0, 0, 0], ["Sr", "2c", 0, 0.5, 0.25], ["Cd", "2b", 0, 0, 0.5], ["Cd", "2d", 0, 0.5, 0.75], ["F", "8g", 0.1938, 0.2463, 0.395], ["F", "8g", 0.2148, 0.7394, 0.8474]]}}, "notes_on_the_results": {"notes": ["Through its 8 F, Ba shares edges with 4 Sr and 8 Cd. Through its 8 F, Sr shares edges with 4 Ba and 8 Cd. Through its 8 F, each Cd shares edges with 4 Ba, 4 Sr and 4 Cd.", "No moments survive from a start with parallel spins.", "The band gap is direct, at Γ."]}, "run_times": {"relaxation_and_ground_state": ["The learned potential PET-MAD, first guess at the structure, which DFT may not use (12 atoms): 18 s on 4 vCPUs (AMD EPYC).", "r²SCAN single point, 2 runs (12 atoms): 25 s (200 k-points) and 26 s (4×4×4 k-mesh, spin-polarised) on 4 vCPUs (Intel Xeon).", "r²SCAN relaxation (12 atoms, 4×4×4 k-mesh, 5 steps): 25 s on 4 vCPUs (Intel Xeon).", "r²SCAN single point with band energies, 2 runs (12 atoms, 4×4×4 k-mesh): 16 s (bands at 3 k-points) and 37 s (bands at 62 k-points) on 4 vCPUs (Intel Xeon).", "Together these used 9.8 vCPU-minutes."]}}